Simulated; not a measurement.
{"formula": "Nb4CoNi", "space_group": "P4/mcc", "property": "orbital make-up of the electronic states", "method": {"name": "r²SCAN, with Löwdin's projections of the states", "program": "our DFT code", "known_error": "In our tests on 61 crystals, our DFT code and VASP agreed within 0.05 eV on a centre and 1 point on a share nine times in ten, but another choice of orbitals often changes a share by 10 to 60% of itself, and typically moves a centre by 0.1 eV, or by 0.3 for an early metal's d and 0.7 for a metal's p."}, "notes": ["Our DFT code projects the states on free atoms' orbitals, made orthogonal by Löwdin's method, and our own script averages over energy, so counts and shares are approximate.", "A shell's centre is the mean energy of the middle 80% of its filled states, over all its element's atoms, and its marks are the means around their 10% and 90% points. Its count includes its share of the bonds, so a formally empty shell has one too.", "Energies are from the Fermi level, and states are counted down to −12 eV, or −17 for Nb 4d. A shell may have gaps between its marks, so its centre is a mean and needn't be a level. Weight in a distant band can pull a mark far out, and the centre too.", "Densities of states are of both spins, and are converged to about 5%, except beside narrow peaks and in dips. Those at the Fermi level are averaged over about 0.1 eV, so beside a steep edge they take in its tail.", "The rest of the states lies in shells that aren't named, such as most elements' outer s, or in no orbital, as between the atoms. Most metals' empty p shells aren't projected on, so their neighbours' counts and shares take in part of that weight."], "values": {"filled_shells": {"Nb 4d": {"electrons_per_atom": 4.3, "centre_eV": -2.16, "lower_mark_eV": -4.2, "upper_mark_eV": -0.5}, "Co 3d": {"electrons_per_atom": 7.8, "centre_eV": -2.22, "lower_mark_eV": -3.6, "upper_mark_eV": -0.8}, "Ni 3d": {"electrons_per_atom": 8.7, "centre_eV": -2.76, "lower_mark_eV": -4.0, "upper_mark_eV": -1.4}}, "states_at_the_fermi_level_per_eV_per_atom": 1.03, "mean_states_per_eV_per_atom_in_ranges_from_the_fermi_level": {"−1.5 to 0 eV": 1.17, "−0.3 to 0 eV": 0.86, "0 to 0.3 eV": 1.1, "0 to 1.5 eV": 0.94}, "shares_at_the_fermi_level_percent": {"Nb 4d": 67, "Co 3d": 10, "Ni 3d": 8, "the rest": 15}, "states_at_the_fermi_level_per_eV_per_atom_of_its_element": {"Nb 4d": 1.04, "Co 3d": 0.64, "Ni 3d": 0.48}}, "structure": {"cell": {"a": 6.145, "c": 4.926}, "sites": [["Nb", "8m", 0.1564, 0.3379, 0], ["Co", "2a", 0, 0, 0.25], ["Ni", "2c", 0.5, 0.5, 0.25]], "relaxed_in": "r²SCAN", "starting_structure": "a calculated one from the Alexandria database"}, "ground_state": {"method": "r²SCAN", "program": "our DFT code", "energy_above_hull_meV_per_atom": 0, "magnetic_order": "none"}, "notes_on_the_results": {"notes": ["Within 1.5 eV of the Fermi level the density of states, per eV and atom and averaged over about 0.1 eV, is highest (1.59) at −1.10 eV. Within 1.5 eV of the Fermi level it is lowest (0.81) at +1.30 eV."]}, "run_times": {"this_property": ["Our DFT code, r²SCAN single point with density of states (12 atoms, 252 k-points, 1,573-point k-mesh for the density of states): 18 s on 16 vCPUs (AMD EPYC)."]}}